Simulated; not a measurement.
{"series": "Rh(MeCp)(chd)* → Rh(cyclo[C(CH2)CHCHCHCH])(chd)* + H* (MeCp is methylcyclopentadienyl, C6H7) (chd is 1,3-cyclohexadiene, C6H8) on Rh(111)", "what_changes": "the layer that covers the face", "about": "These values are gathered from the members' own records, and the series may have further members that aren't given here. A pair of members is compared in the methods that have both. The methods disagree on it if two put it in opposite orders, each by more than any stated margin, and it's otherwise too close to tell if one is within that margin. Signs are counted likewise. A percentage is null where the mean size is within the margin. Agreement between methods doesn't show that they're right.", "quantities": [{"quantity": "the top above the free molecule, in eV", "methods_and_checks": ["Plane-wave PAW DFT. rev-vdW-DF2 made the structures and vibrations, from starts that learned potentials proposed, and r²SCAN+rVV10, optB88-vdW and RPBE are single points on those structures. optB88-vdW is close kin to rev-vdW-DF2, so their agreement shows little. RPBE has no dispersion, so it binds large fragments too weakly, to the slab and to each other. A star marks what is adsorbed. Energies are electronic, with no zero-point energy unless they say so. PET-MAD ran with D3 dispersion. A covered cell keeps its whole layer, and no barrier to getting through that is counted. Against 15 barriers of small molecules on Ru, Rh, Ir and NiAl, derived from measurements (three are those of functionals that match molecular beams, one of them RPBE), the mean absolute error was 0.41 eV (46% of the mean size) in rev-vdW-DF2, 0.50 (55%) in r²SCAN+rVV10, 0.35 (39%) in optB88-vdW and 0.16 (18%) in RPBE. On average rev-vdW-DF2 put the 7 from the gas 0.56 eV (77%) too low, the 5 splittings on the surface 0.29 eV (31%) too low and the 3 recombinations 0.28 eV (22%) too high. In rev-vdW-DF2, 29 differences between them of over 0.2 eV (0.87 on average) were 58% off, and 86% had the right sign. So rev-vdW-DF2 missed our pass mark (0.2 eV and 25%, with differences under 50% off and 85% right in sign). RPBE met it. Trends between faces are barely tested. No measured case had a halogen, a precursor or a large ligand, or was on Mo or a silicide. That check is of clean faces. Among spectators only two values were checked, water's binding among O on Ru and CO's barrier to burning among O on Rh (with 0.44 of a layer, against the measured 0.5), and the mean absolute error was 0.18 eV (20% of the mean size) in rev-vdW-DF2, 0.33 (37%) in r²SCAN+rVV10, 0.18 (21%) in optB88-vdW and 0.27 (30%) in RPBE. These are too few for a pass."], "members": [{"member": "none", "rev-vdW-DF2": -1.0, "r²SCAN+rVV10": -1.42, "optB88-vdW": -0.92, "RPBE": 1.04}, {"member": "(MeCp)*, 2 in the cell, or 1.3 a nm² (MeCp is methylcyclopentadienyl, C6H7)", "note": "Its own record lists doubts.", "rev-vdW-DF2": -0.6, "r²SCAN+rVV10": -0.97, "optB88-vdW": -0.58, "RPBE": 1.49}, {"member": "NH*, 9 in the cell, or 5.7 a nm²", "note": "Its own record lists doubts.", "rev-vdW-DF2": 0.26, "r²SCAN+rVV10": -0.17, "optB88-vdW": 0.27, "RPBE": 2.33}, {"member": "CO*, 12 in the cell, or 7.6 a nm²", "note": "Its own record lists doubts.", "rev-vdW-DF2": -1.75, "r²SCAN+rVV10": -2.33, "optB88-vdW": -1.71, "RPBE": 1.33}, {"member": "O*, 12 in the cell, or 7.6 a nm²", "note": "Its own record lists doubts. ", "r²SCAN+rVV10": -0.83, "optB88-vdW": -0.23, "RPBE": 2.06}, {"member": "H*, 16 in the cell, or 10.2 a nm²", "note": "Its own record lists doubts.", "rev-vdW-DF2": -0.79, "r²SCAN+rVV10": -1.26, "optB88-vdW": -0.73, "RPBE": 1.29}]}]}